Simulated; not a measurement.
{"material": "amorphous Ge₁₅Te₈₅", "family": "selector and phase-change alloys", "design": {"base": "Te", "second": "Ge", "second_percent": 15, "third": null, "third_percent": 0, "fourth": null, "fourth_percent": 0}, "nominal_atomic_percent": {"Ge": 15.0, "Te": 85.0}, "method": "One cell of this glass, which learned potentials quenched from the melt and DFT then relaxed. One cell's values scatter about the glass's. The melts were cooled under a load, which was chosen to bring six trial glasses near their measured densities. So fast a quench leaves more disorder than a real glass has, and the composition may really crystallise or unmix. The cells were relaxed in r²SCAN+rVV10 at one k-point, without spin, first by VASP and then more tightly by our DFT code, which moved this cell's atoms by up to 0.65 Å. The density, the neighbours, the spectrum and HSE06's levels are our DFT code's, of the cells as it left them. The moduli, the formation energy and any dielectric constant are VASP's, of the cells as VASP had left them. A cell counts as relaxed if no force is over 0.15 eV/Å. A learned potential proposes how the ions follow a strain or a field, and directions in which it slides are pinned. That can leave one cell's modulus a fifth too high. The moduli are Voigt's averages, an upper bound. Neighbours are counted within 0.4 Å of the sum of their covalent radii but not across four-membered rings, and their means are over the atoms. The mean bond length averages each kind of bond's median. The formation energy is from the elements' crystals and molecules, whose runs had their own cutoff and k-meshes, with no correction. The electrons' responses are plain r²SCAN's. The spectrum is our DFT code's, of independent electrons on a 2×2×2 mesh, with the empty bands raised by HSE06's shift. Tauc's line is fitted where α is 100,000 to 400,000 per cm. The index is at 1550 nm, from that spectrum alone. The index leaves out the defects' absorption, below the Tauc gap or under 0.25 eV in r²SCAN. A nearly gapless cell's index can be a fifth from the others'. In plain r²SCAN this cell's gap is 0.35 eV at Γ, but 0.22 eV on the spectrum's mesh, so a gap at Γ overstates its band gap.", "check_against_measurements": {"summary": "Against measurements on chalcogenide films and glasses, this method's mean error, and its root-mean-square error in a change, were: density 3% low and 4% (32 cases, and 1 with no value); Young's modulus 14% low and 20% (32 cases); index 7% high and 11% (18 cases); dielectric constant κ 4% high and 24% (8 cases, and 2 with no value); Tauc gap 22% low and 29% (27 cases). Over amorphous materials of all sorts, they were 1% high and 2% for 50 bond lengths, and 1% high and 13% for 53 coordination numbers. Between like materials the Tauc gap did no better than predicting no change. There were too few cases to judge dielectric constant κ. No formation energy or thermal conductivity was compared. The check didn't have our DFT code's relaxation, spectra and levels, so the errors with those are untested.", "properties": {"density": {"bar": "met", "least_change_taken_as_resolved": "10%"}, "Young's modulus": {"bar": "missed, with an error in a change of 20%, against a bar of 13% and 44% for predicting no change", "least_change_taken_as_resolved": "22%"}, "refractive index": {"bar": "missed, with an error in a change of 11%, against a bar of 3.5% and 22% for predicting no change", "least_change_taken_as_resolved": "13%"}, "mean bond length": {"bar": "missed, with an error in a change of 2.7% among films, against a bar of 2% and 22% for predicting no change", "least_change_taken_as_resolved": "4%"}, "mean coordination number": {"bar": "missed, with an error in a change of 13% (15% among films), against a bar of 10% and 69% for predicting no change", "least_change_taken_as_resolved": "17%"}}, "failed": {"Tauc gap, between like materials": "an error in a change of 29%, against a bar of 9% and 24% for predicting no change"}}, "atoms_in_the_cell": {"Ge": 15, "Te": 85}, "density_g_per_cm3": 5.501, "youngs_modulus_gpa": null, "mean_coordination": 2.44, "mean_bond_length_angstrom": 2.737, "formation_energy_ev_per_atom": 0.094, "refractive_index": 4.636, "tauc_gap_ev": 0.653, "bulk_modulus_gpa": null, "shear_modulus_gpa": null, "hse06_gap_between_levels_at_gamma_ev": 0.512, "failures": ["It gave no response to a field. The electrons didn't reach self-consistency."], "structure_from_the_learned_potential": {"cubic_cell_side_angstrom": 15.157, "positions_angstrom": {"Ge": [[11.373, 11.099, 2.605], [6.477, 8.127, 0.082], [8.519, 5.678, 7.242], [5.409, 9.106, 11.364], [12.198, 5.998, 7.582], [1.569, 6.201, 7.716], [10.517, 5.081, 11.287], [10.868, 6.994, 4.555], [0.772, 3.089, 0.044], [1.114, 14.851, 13.205], [7.291, 3.488, 10.079], [12.59, 4.786, 14.15], [0.53, 9.993, 7.829], [4.144, 8.895, 8.063], [6.417, 11.53, 13.334]], "Te": [[6.193, 3.73, 1.778], [7.084, 4.735, 13.891], [3.738, 2.065, 7.706], [9.279, 4.637, 4.655], [6.902, 7.466, 5.77], [7.269, 13.386, 11.733], [14.077, 11.603, 11.252], [11.6, 12.953, 7.463], [15.038, 12.605, 13.678], [3.709, 9.867, 5.687], [6.274, 10.024, 9.067], [4.627, 6.504, 14.295], [8.409, 1.256, 1.835], [9.555, 12.582, 3.715], [13.283, 5.766, 5.284], [4.377, 6.715, 11.212], [9.007, 1.512, 10.428], [0.706, 12.535, 7.304], [14.051, 9.08, 14.856], [6.957, 0.197, 4.056], [11.075, 3.846, 8.569], [11.708, 0.858, 3.693], [1.162, 0.752, 7.312], [10.647, 2.658, 5.999], [4.624, 6.291, 8.154], [14.383, 13.069, 4.084], [9.686, 10.675, 5.815], [10.775, 12.298, 14.319], [2.124, 9.186, 9.736], [2.439, 3.652, 13.278], [2.365, 12.541, 1.127], [14.074, 6.866, 9.151], [11.603, 7.062, 1.851], [10.753, 14.589, 1.397], [12.496, 0.217, 8.422], [12.236, 9.754, 4.68], [1.044, 8.375, 5.877], [1.652, 4.756, 5.333], [9.466, 3.222, 12.987], [13.238, 9.63, 8.585], [3.13, 12.873, 8.614], [0.551, 5.268, 11.932], [11.327, 6.828, 13.151], [14.896, 9.058, 12.098], [13.554, 3.549, 12.044], [6.927, 12.121, 0.65], [5.546, 2.724, 4.384], [13.956, 8.36, 2.66], [11.091, 3.208, 0.428], [13.108, 2.989, 2.485], [8.243, 6.623, 1.373], [8.098, 0.434, 7.914], [4.442, 13.651, 2.652], [7.184, 0.496, 14.642], [7.633, 9.138, 12.97], [8.439, 8.43, 3.632], [8.1, 5.962, 10.396], [2.2, 8.2, 2.294], [0.764, 0.533, 3.072], [1.67, 8.768, 14.75], [3.605, 14.532, 13.806], [5.405, 10.007, 1.556], [9.043, 12.997, 8.583], [6.223, 11.36, 5.918], [10.598, 9.687, 0.523], [14.63, 2.807, 6.459], [13.212, 12.689, 1.573], [5.383, 2.979, 11.789], [0.833, 0.456, 10.747], [4.314, 5.634, 5.062], [5.109, 13.715, 6.879], [1.237, 11.102, 3.242], [13.233, 14.94, 11.038], [10.317, 7.774, 7.468], [9.948, 12.581, 11.61], [4.338, 6.241, 2.16], [0.092, 3.964, 8.981], [14.578, 5.255, 0.641], [6.655, 3.207, 7.59], [2.27, 2.834, 2.163], [4.577, 1.717, 0.383], [14.592, 0.885, 14.825], [4.168, 0.908, 10.228], [2.829, 14.83, 4.662], [3.997, 10.906, 12.667]]}}, "structure_relaxed_by_dft": {"cubic_cell_side_angstrom": 15.33, "positions_angstrom": {"Ge": [[11.715, 11.124, 3.005], [6.175, 8.014, 0.344], [8.658, 5.367, 7.303], [5.308, 8.965, 11.634], [12.26, 6.102, 8.045], [1.377, 6.45, 7.75], [10.204, 5.192, 11.354], [10.935, 6.983, 4.804], [0.694, 3.51, 15.172], [0.828, 15.296, 13.248], [7.281, 3.342, 10.004], [12.909, 5.117, 13.87], [0.595, 10.163, 8.103], [4.235, 8.719, 8.243], [6.653, 11.247, 13.756]], "Te": [[6.238, 3.649, 1.93], [7.049, 4.864, 14.204], [3.84, 1.776, 7.454], [9.394, 4.619, 4.66], [6.983, 7.216, 6.018], [7.278, 13.018, 11.954], [14.062, 11.894, 11.652], [12.08, 13.108, 7.667], [14.78, 13.225, 13.974], [3.839, 9.836, 5.929], [6.323, 9.801, 9.37], [4.282, 6.402, 14.767], [8.572, 1.177, 1.543], [9.773, 12.564, 4.011], [13.286, 5.842, 5.693], [4.194, 6.655, 11.282], [9.017, 1.478, 10.719], [0.857, 12.73, 7.854], [13.97, 9.162, 15.202], [7.058, 0.08, 4.045], [11.224, 3.934, 9.188], [12.323, 1.65, 3.601], [1.404, 0.732, 6.575], [10.84, 2.562, 5.766], [4.446, 6.04, 8.255], [15.022, 12.579, 4.529], [9.874, 10.586, 6.041], [10.347, 12.685, 14.888], [2.166, 9.05, 9.893], [2.533, 3.642, 13.333], [3.32, 13.001, 0.059], [14.204, 7.157, 9.453], [11.773, 6.994, 2.102], [10.903, 14.799, 1.282], [12.713, 0.331, 8.342], [12.401, 9.602, 5.029], [0.902, 8.642, 6.02], [1.606, 5.158, 5.18], [9.403, 3.436, 13.198], [13.468, 9.826, 8.975], [3.457, 12.876, 8.822], [0.908, 5.333, 11.768], [11.433, 7.012, 12.775], [15.051, 9.464, 12.549], [13.929, 3.802, 11.854], [7.495, 11.573, 0.906], [5.685, 2.523, 4.425], [14.238, 8.235, 2.907], [11.481, 3.569, 0.121], [13.447, 3.879, 2.323], [8.103, 6.606, 1.482], [8.524, 0.257, 8.14], [5.111, 13.964, 2.163], [7.1, 0.263, 14.842], [7.446, 8.722, 13.336], [8.4, 8.355, 3.812], [7.887, 5.928, 10.378], [1.913, 9.168, 2.632], [1.091, 0.3, 2.11], [1.387, 9.617, 15.225], [3.426, 15.052, 13.556], [5.292, 10.043, 1.737], [9.482, 13.06, 8.803], [6.293, 11.26, 6.03], [10.473, 9.397, 1.432], [15.119, 3.047, 6.259], [13.657, 12.593, 2.084], [5.081, 3.07, 11.352], [0.648, 0.515, 10.734], [4.441, 5.591, 5.374], [5.102, 13.645, 6.764], [2.136, 11.904, 3.522], [13.224, 0.05, 11.029], [10.263, 7.776, 7.614], [10.043, 13.148, 12.098], [2.841, 6.024, 1.756], [0.238, 3.922, 8.847], [14.933, 5.933, 0.041], [6.942, 3.04, 7.471], [2.225, 3.007, 1.945], [4.552, 1.983, 0.447], [14.574, 1.361, 14.821], [4.223, 0.78, 10.062], [3.076, 15.003, 3.908], [4.135, 10.884, 13.099]]}}, "structure_as_vasp_had_left_it": {"cubic_cell_side_angstrom": 15.336, "positions_angstrom": {"Ge": [[11.682, 11.1, 2.891], [6.248, 8.074, 0.418], [8.674, 5.418, 7.364], [5.35, 9.045, 11.677], [12.295, 6.087, 7.995], [1.424, 6.605, 7.67], [10.255, 5.196, 11.38], [10.928, 7.004, 4.782], [0.727, 3.343, 15.278], [0.902, 15.253, 13.22], [7.306, 3.39, 10.052], [12.907, 4.975, 13.926], [0.592, 10.233, 7.963], [4.26, 8.837, 8.224], [6.688, 11.312, 13.812]], "Te": [[6.176, 3.586, 1.917], [6.986, 4.893, 14.251], [3.859, 1.895, 7.639], [9.416, 4.633, 4.728], [7.014, 7.285, 6.067], [7.272, 13.021, 11.925], [14.036, 11.919, 11.456], [12.043, 13.167, 7.619], [14.781, 13.171, 13.827], [3.905, 9.952, 5.887], [6.294, 9.994, 9.41], [4.37, 6.46, 14.786], [8.472, 1.13, 1.555], [9.821, 12.604, 3.959], [13.339, 5.894, 5.64], [4.125, 6.811, 11.3], [9.063, 1.511, 10.706], [0.837, 12.797, 7.613], [13.928, 9.088, 15.027], [7.083, 0.087, 4.033], [11.255, 3.926, 9.175], [12.142, 1.525, 3.66], [1.398, 0.87, 6.832], [10.898, 2.627, 5.894], [4.487, 6.148, 8.247], [15.061, 12.687, 4.08], [9.981, 10.65, 6.014], [10.38, 12.682, 14.796], [2.143, 9.157, 9.804], [2.605, 3.623, 13.482], [2.808, 13.024, 0.457], [14.317, 7.117, 9.318], [11.736, 6.982, 2.035], [10.838, 14.768, 1.275], [12.723, 0.362, 8.343], [12.481, 9.618, 4.905], [0.986, 8.743, 5.863], [1.63, 5.192, 5.153], [9.41, 3.419, 13.177], [13.487, 9.822, 8.829], [3.327, 13.02, 8.81], [0.911, 5.303, 11.909], [11.545, 6.96, 12.834], [14.937, 9.433, 12.383], [13.976, 3.715, 11.896], [7.539, 11.676, 0.958], [5.713, 2.52, 4.465], [14.201, 8.143, 2.802], [11.435, 3.428, 0.128], [13.384, 3.691, 2.344], [8.082, 6.531, 1.545], [8.502, 0.32, 8.112], [4.826, 13.93, 2.243], [7.038, 0.266, 14.776], [7.493, 8.779, 13.39], [8.438, 8.359, 3.837], [7.934, 5.983, 10.434], [2.073, 8.814, 2.329], [0.887, 0.352, 2.71], [1.373, 9.4, 14.951], [3.433, 14.851, 13.665], [5.384, 10.105, 1.826], [9.446, 13.097, 8.752], [6.383, 11.358, 6.216], [10.413, 9.376, 1.332], [15.123, 3.165, 6.352], [13.541, 12.546, 1.758], [5.169, 3.137, 11.51], [0.737, 0.533, 10.718], [4.471, 5.665, 5.397], [5.151, 13.75, 6.883], [2.097, 11.582, 3.267], [13.313, 15.314, 11.016], [10.324, 7.802, 7.567], [10.05, 13.164, 12.002], [2.976, 5.93, 1.79], [0.331, 4.068, 8.954], [14.901, 5.728, 0.16], [6.932, 3.094, 7.514], [2.195, 2.848, 2.092], [4.498, 1.832, 0.454], [14.624, 1.215, 14.835], [4.233, 0.859, 10.241], [3.037, 14.992, 4.236], [4.161, 10.88, 13.175]]}}, "notes_on_the_results": {"why_null": "Values of youngs_modulus_gpa, bulk_modulus_gpa and shear_modulus_gpa that aren't known to be sound are left out."}, "run_times": ["melt and quench on a learned NEP in LAMMPS, and an anneal on PET-MAD-S 1.6, 6 runs (100 atoms): 1,065 to 1,109 s each on 4 vCPUs (AMD EPYC).", "r²SCAN+rVV10 relaxation in our DFT code, 6 runs (100 atoms): 65 to 520 s each on 8 vCPUs (AMD EPYC, Intel Xeon).", "r²SCAN optical spectrum and HSE06 levels in our DFT code, 6 runs (100 atoms): 127 to 202 s each on 16 vCPUs (AMD EPYC, Intel Xeon)."]}